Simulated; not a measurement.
{"series": "CO* → C* + O* on δ-Ni₂Si(100)", "what_changes": "the layer that covers the face", "about": "These values are gathered from the members' own records, and the series may have further members that aren't given here. A pair of members is compared in the methods that have both. The methods disagree on it if two put it in opposite orders, each by more than any stated margin, and it's otherwise too close to tell if one is within that margin. Signs are counted likewise. A percentage is null where the mean size is within the margin. Agreement between methods doesn't show that they're right.", "quantities": [{"quantity": "the top above the free molecule, in eV", "methods_and_checks": ["Plane-wave PAW DFT. rev-vdW-DF2 made the structures and vibrations, from starts that learned potentials proposed, and r²SCAN+rVV10, optB88-vdW and RPBE are single points on those structures. optB88-vdW is close kin to rev-vdW-DF2, so their agreement shows little. RPBE has no dispersion, so it binds large fragments too weakly, to the slab and to each other. A star marks what is adsorbed. Energies are electronic, with no zero-point energy unless they say so. PET-MAD ran with D3 dispersion. A covered cell keeps its whole layer, and no barrier to getting through that is counted. Against 15 barriers of small molecules on Ru, Rh, Ir and NiAl, derived from measurements (three are those of functionals that match molecular beams, one of them RPBE), the mean absolute error was 0.41 eV (46% of the mean size) in rev-vdW-DF2, 0.50 (55%) in r²SCAN+rVV10, 0.35 (39%) in optB88-vdW and 0.16 (18%) in RPBE. On average rev-vdW-DF2 put the 7 from the gas 0.56 eV (77%) too low, the 5 splittings on the surface 0.29 eV (31%) too low and the 3 recombinations 0.28 eV (22%) too high. In rev-vdW-DF2, 29 differences between them of over 0.2 eV (0.87 on average) were 58% off, and 86% had the right sign. So rev-vdW-DF2 missed our pass mark (0.2 eV and 25%, with differences under 50% off and 85% right in sign). RPBE met it. Trends between faces are barely tested. No measured case had a halogen, a precursor or a large ligand, or was on Mo or a silicide. That check is of clean faces. Among spectators only two values were checked, water's binding among O on Ru and CO's barrier to burning among O on Rh (with 0.44 of a layer, against the measured 0.5), and the mean absolute error was 0.18 eV (20% of the mean size) in rev-vdW-DF2, 0.33 (37%) in r²SCAN+rVV10, 0.18 (21%) in optB88-vdW and 0.27 (30%) in RPBE. These are too few for a pass."], "members": [{"member": "none", "rev-vdW-DF2": 0.45, "r²SCAN+rVV10": 0.3, "optB88-vdW": 0.45, "RPBE": 1.23}, {"member": "CO*, 6 in the cell, or 5.7 a nm²", "note": "Its own record lists doubts.", "rev-vdW-DF2": 0.61, "r²SCAN+rVV10": 0.4, "optB88-vdW": 0.66, "RPBE": 1.48}], "agreement": {"margin": 0.05, "all methods but RPBE": {"on_each_member's_sign": {"agree": 2, "disagree": 0}, "on_each_pair's_order": {"agree": 1, "disagree": 0}}, "all methods": {"on_each_member's_sign": {"agree": 2, "disagree": 0}, "on_each_pair's_order": {"agree": 1, "disagree": 0}}, "r²SCAN+rVV10 against rev-vdW-DF2": {"on_each_member's_sign": {"agree": 2, "disagree": 0}, "on_each_pair's_order": {"agree": 1, "disagree": 0}, "mean_difference": -0.18, "mean_absolute_difference_as_percent_of_the_mean_size": 34.0, "mean_absolute_difference_in_changes_between_members_as_percent_of_their_mean_size": 37.5}, "optB88-vdW against rev-vdW-DF2": {"on_each_member's_sign": {"agree": 2, "disagree": 0}, "on_each_pair's_order": {"agree": 1, "disagree": 0}, "mean_difference": 0.025, "mean_absolute_difference_as_percent_of_the_mean_size": 4.7, "mean_absolute_difference_in_changes_between_members_as_percent_of_their_mean_size": 31.3}, "RPBE against rev-vdW-DF2": {"on_each_member's_sign": {"agree": 2, "disagree": 0}, "on_each_pair's_order": {"agree": 1, "disagree": 0}, "mean_difference": 0.825, "mean_absolute_difference_as_percent_of_the_mean_size": 155.7, "mean_absolute_difference_in_changes_between_members_as_percent_of_their_mean_size": 56.2}}}]}